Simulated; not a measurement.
{"formula": "Ag2SiF7", "space_group": "C2/c", "property": "Bader charges", "method": {"name": "r²SCAN+rVV10, with Bader's analysis of the density", "program": "our DFT code", "known_error": "In our tests on over 100 crystals, our DFT code's and VASP's mean charges of an element differed by 0.01 e in the median, and by about 0.3 e at most, in perchlorates, where our DFT code's match a calculation with all the electrons."}, "notes": ["Sites are numbered by element in the order of the structure's list, and are given only where an element's atoms differ by 0.05 e or more.", "A Bader charge is not an oxidation state: in a salt it's usually smaller, and in an alloy it also counts how the atoms share the space.", "Our own script averages the atoms' charges, and gives any maximum of the density on a bond between two like atoms of a non-metal or metalloid to those atoms.", "The remaining notes are on the crystal's structure and ground state.", "r²SCAN+rVV10 can choose the wrong magnetic order, or give one to a crystal that really has none."], "caution": "The crystal's structure or ground state is in some doubt; see the notes after the results.", "structure": {"cell": {"a": 11.412, "b": 7.179, "c": 7.616, "beta": 129.75}, "sites": [["Ag", "8f", 0.1943, 0.1586, 0.3079], ["Si", "4e", 0, 0.7374, 0.25], ["F", "4e", 0, 0.2461, 0.25], ["F", "8f", 0.1029, 0.086, 0.9497], ["F", "8f", 0.106, 0.4196, 0.956], ["F", "8f", 0.1215, 0.2493, 0.6954]], "relaxed_in": "r²SCAN+rVV10", "starting_structure": "a calculated one from the Alexandria database"}, "values": {"mean_charges_e": {"Ag": 1.08, "Si": 3.42, "F": -0.8}, "charges_of_unlike_sites_e": {"F1": -0.58, "F2": -0.81, "F3": -0.85, "F4": -0.83}, "mean_basin_volumes_Å3": {"Ag": 16.5, "Si": 2.3, "F": 12.1}}, "ground_state": {"method": "r²SCAN+rVV10", "program": "our DFT code", "energy_above_hull_meV_per_atom": 74, "magnetic_order": "antiferromagnetic"}, "notes_on_the_results": {"notes": ["The remaining notes are on the crystal's structure and ground state.", "The crystal's strongest bonds, judged by their lengths, formed layers before its relaxation, and now form a three-dimensional network.", "In r²SCAN+rVV10, a gap as narrow as this crystal's is often half the real one, or less."]}, "run_times": {"this_property": ["Our DFT code, r²SCAN+rVV10 single point with Bader charges (40 atoms, 192 k-points, spin-polarised): 2.1 min on 16 vCPUs (AMD EPYC)."]}}